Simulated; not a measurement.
{"title": "Selective deposition: binding and first reactions of SiMe₂(NMe₂)₂ [bis(dimethylamino)dimethylsilane] on amorphous WO₃ with 4.1 OH per nm² (a model of tungsten's native oxide)", "notation": "A star marks what is bound to the surface. Me is methyl and NMe₂ is dimethylamido.", "series": [{"series": "Selective deposition: SiMe₂(NMe₂)₂ [bis(dimethylamino)dimethylsilane] on each surface", "what_changes": "the surface"}, {"series": "Selective deposition: each inhibitor on amorphous WO₃ with 4.1 OH per nm² (a model of tungsten's native oxide)", "what_changes": "the inhibitor"}], "method": {"slab": "The slab is a free film of fixed area, which a learned potential quenched from the melt, gave three split water molecules on top, and annealed. r²SCAN+rVV10 then relaxed it, and found no lower form in three anneals of 2 ps from 700 K. Its lower part is held, and its back is bare. For this record DFT relaxed all but the 41 held atoms of the slab's 105 (W₂₄H₆O₇₅), in a periodic cell of 13.00 by 13.00 Å at 120° (1.46 nm²) that is 32.5 Å high.", "dft": "Plane-wave PAW DFT, with a cutoff of 540 eV (around which the plane waves fade out), the Γ point alone, Gaussian smearing of 0.01 eV and a dipole correction. Each gas is one molecule in a box, at the same cutoff. Structures were converged on r²SCAN+rVV10's own forces, to 0.03 eV/Å unless a doubt says otherwise, by our optimiser, in which a learned potential only chooses the next point. Each energy is then a single point with a search for lower electronic states, magnetic ones included. The values in HSE06-D3(BJ), optB88-vdW, rev-vdW-DF2 and ωB97M-V are such single points on r²SCAN+rVV10's structures, and not those methods' own minima or saddles. ωB97M-V was run only where r²SCAN+rVV10 gives the slab a gap of over 1.2 eV in all the states concerned.", "search_for_poses": "Poses of the whole molecule were proposed by the learned potential PET-MAD-S 1.6.0 and another learned potential, from 240 starts and by brief heating. DFT relaxed 7 of the lowest. The bound state is the lowest that stayed whole, of those and of the reactions' own starts, and a lower one may exist.", "search_for_reactions": "The sorts of reaction were chosen by rule, from the molecule's groups and the face's sites. Each was searched with the potential PET-MAD (PET-MAD-S 1.6, learned from r²SCAN without spin), with D3(BJ) added, from many docked starts at a few sites of each kind and from the lowest poses, by climbing from half-made bonds and by driving them. A second search with a learned potential proposed further paths. DFT followed the likeliest paths of the likeliest sorts, going by their tops and by how firmly their products are held. A product is its own path's, and a lower one may lie at another site. A saddle has a negative curvature in DFT, and was followed down on both sides. No barrier was searched for between the gas, the bound state and a path's own start, unless its outcome or doubts say so. A lower path, or another reaction altogether, may exist.", "warnings": "The optimiser's points go through the program's interface for dynamics, which can warn of a trajectory's energy whenever the search jumps to an unrelated structure. A real change of electronic state at a given structure shows against its single point, and is then listed as a doubt.", "states": "All of these are r²SCAN+rVV10's, unless a key names another method. An atom's number is its place in the cell, and a bonded neighbour is any atom within about 1.3 times the sum of the covalent radii, which at a saddle can be a mere contact. Energies count from the surface before the step, with any arriving gas far away. An imaginary wavenumber is from DFT's curvature along a direction that the optimiser's model gave, so its size is a lower limit. A slab's gap and edges are those of the whole thin slab at its k-points, surface states and underside included, so they aren't the material's own. Where a molecule has no bound empty level, its LUMO is a state of its box. The dipole is the whole cell's, and is positive where its positive end is on top. Lists of vibrations hold the other atoms still, and so can give a smaller imaginary one. Positions are those of the molecule and the atoms that hold it, with the vacuum along +z."}, "known_errors": ["This method's transition states missed our check against measurements: r²SCAN+rVV10 put 18 of 19, mostly of small molecules on silicon and metals, lower against the gas than experiments do, and was off by 0.38 eV on average (76% of their mean size, or 3.7 decades in a rate at 250 °C), and rev-vdW-DF2 by 0.30 eV (59%). A second check judged r²SCAN+rVV10's mean errors by pass marks that we fixed beforehand. Its measurements are mostly of small molecules, and its desorptions mostly of weakly bound ones, near 200 K. The 55 free-energy barriers to desorption from metals were 22% off, mostly too high, which passes, but is no better than guessing one value for all (rev-vdW-DF2 was 30% off, mostly too low, and misses). Without Au and Ag r²SCAN+rVV10's error is 32%, which would miss. The 31 on bare oxides and graphite were 18% off, which passes (rev-vdW-DF2 was 29% off, and misses). The 20 prefactors of desorption were 1.5 decades off, mostly too high, which only just passes, but is no better than guessing one value for all. The 16 free-energy barriers to a first reaction on metals were 26% off, mostly too low, which misses (rev-vdW-DF2 was 26% off, mostly too low, and misses). The 14 free-energy barriers to a layer's decomposition on metals were 51% off, mostly too high, which misses, and is no better than guessing one value for all (rev-vdW-DF2 was 50% off, and misses). The worst was four times too high, in a perfect layer that left its fragments no free site, and 3 more layers gave no value. The 10 chances that a precursor reacts at a collision were 4.2 decades off, too high in 8, which misses, and is no better than guessing one value for all (rev-vdW-DF2 was 4.0 decades off, too high in 8, and misses). About half of those references are our estimates from the dose that saturates a face, whereas the calculation is for its best site. The 12 chances that H₂ or CH₄ reacts at a collision with a metal were 1.6 decades off, too high in 12, which passes (rev-vdW-DF2 was 1.0 decades off, too high in 10, and passes). The 43 full layers' densities were 27% off, which misses. On metals the outcome was right for 42 of 43 molecules that react on heating, and 18 of 27 that leave whole, which misses. Another 5 of its slowest cases hadn't ended. No rate was checked for a precursor of Mo, Ru or Hf, on a native oxide, or for any precursor on a layer.", "In r²SCAN+rVV10, 39 bound states moved by 0.02 eV on average (1% of the binding), and by 0.2 eV at most. The tops of 34 fastest reactions moved by 0.11 eV (11% of the barrier): four were lower by 0.1 to 0.5 eV, and three were higher, the worst by 0.8 and 1.2 eV. Once a slower reaction's top fell by 0.5 eV, which made it the fastest. Both searches share their potentials and their rules for sites, so they can miss the same path.", "Outside the rates, energies are electronic ones, extrapolated to no smearing, with no zero-point, thermal or entropy terms and no spin–orbit coupling. They hold for this slab and coverage, and the slab's size wasn't varied for this case.", "The face is one ideal slab, without steps, defects or impurities other than any that its description names, and it carries one such molecule in each cell.", "These are calculated steps on ideal slabs, and no forecast of whether or where a film grows, even where the methods agree. A rule that we built on such steps called 22 of 50 published cases of selective deposition rightly (44%), where always saying “no selectivity” gets 25."], "doubts": ["This is one patch of 1.5 nm² of one glass, whose sites differ from each other and from other patches'. All of its W is W(VI), where a real native oxide has lower oxides and the metal beneath it, which can take or give electrons.", "Some of these results are doubtful; see the notes after them."], "binding": {"value": {"quantity": "adsorption energy, which is negative where it binds. With its sign turned it's the barrier to desorption, if none lies in the way of adsorption", "eV": {"r²SCAN+rVV10": -1.28, "HSE06-D3(BJ)": -0.99, "optB88-vdW": -1.4, "rev-vdW-DF2": -1.08, "ωB97M-V": -1.29}, "agreement": "The slab's 5 methods with dispersion agree on the sign, and span 0.41 eV, or 32% of r²SCAN+rVV10's value."}, "relaxed_poses_above_the_lowest_in_r²SCAN+rVV10_eV": "0.00 (it reacted), 0.01 (it reacted), 0.01 (it reacted), 0.47, 0.53, 1.03, 1.03. These are the relaxations' own energies, before any search for a lower magnetic state.", "held_by": "2 bonds between its N and the face's W", "shortest_distances_Å": {"its N to the face's W": 2.34}, "its_most_stretched_bond": "Si–N, by 5%", "states": {"the surface alone": {"bonded_neighbours_Å": {"W29": "O74 1.69, O63 1.78, O26 1.82, O18 1.84"}, "bader_charges_e": {"W29": 2.98}, "gap_eV": {"r²SCAN+rVV10": 2.83, "HSE06-D3(BJ)": 3.83}, "band_edges_from_the_vacuum_eV": {"r²SCAN+rVV10": {"highest_filled": -8.19, "lowest_empty": -5.36}, "HSE06-D3(BJ)": {"highest_filled": -8.97, "lowest_empty": -5.14}}, "dipole_e_Å": 0.36}, "the free molecule": {"bonded_neighbours_Å": {"Si106": "N116 1.72, N125 1.72, C107 1.87, C111 1.87", "N116": "C117 1.45, C115 1.45, Si106 1.72", "N125": "C124 1.45, C126 1.45, Si106 1.72"}, "bader_charges_e": {"Si106": 3.08, "N116": -1.53, "N125": -1.53}, "homo_lumo_gap_eV": {"r²SCAN+rVV10": 4.71, "HSE06-D3(BJ)": 5.07}}, "the bound molecule": {"bonded_neighbours_Å": {"W29": "O74 1.72, O63 1.79, O26 1.85, O18 2.03, N116 2.34, N125 2.50", "Si106": "N125 1.78, N116 1.81, C107 1.85, C111 1.86", "N116": "C117 1.49, C115 1.49, Si106 1.81, W29 2.34", "N125": "C126 1.48, C124 1.48, Si106 1.78, W29 2.50"}, "bader_charges_e": {"W29": 2.98, "Si106": 3.04, "N116": -1.47, "N125": -1.5, "sum over the atoms from the gas": 0.31}, "gap_eV": {"r²SCAN+rVV10": 2.55, "HSE06-D3(BJ)": 3.47}, "dipole_e_Å": 1.59}}, "vibrations": {"method": "r²SCAN+rVV10, harmonic, with imaginary wavenumbers written as negative", "moving_atoms": "C6H18N2OSi", "zero_point_energy_less_the_reactants_eV": 0.17, "wavenumbers_per_cm": [3169, 3160, 3152, 3150, 3145, 3132, 3120, 3119, 3106, 3095, 3093, 3090, 3025, 3022, 3016, 3006, 3000, 2995, 1517, 1503, 1501, 1497, 1492, 1483, 1479, 1474, 1464, 1462, 1453, 1449, 1443, 1436, 1429, 1421, 1283, 1275, 1259, 1254, 1186, 1181, 1136, 1124, 1118, 1114, 1048, 1026, 969, 948, 910, 865, 823, 806, 736, 728, 686, 650, 590, 476, 431, 399, 386, 357, 327, 316, 305, 278, 268, 265, 257, 255, 250, 242, 228, 217, 209, 203, 186, 159, 149, 139, 113, 86, 65, 53]}, "positions_Å": "O18 6.90 10.58 16.05; O26 9.26 10.92 14.50; W29 8.70 9.69 15.77; O63 8.13 8.28 14.83; O74 10.24 9.08 16.24; Si106 9.37 10.03 18.75; C107 11.02 9.28 19.12; H108 11.65 10.04 19.58; H109 10.90 8.47 19.85; H110 11.53 8.89 18.24; C111 8.64 10.62 20.35; H112 8.53 9.78 21.04; H113 7.68 11.12 20.27; H114 9.34 11.32 20.82; C115 8.61 7.48 18.07; N116 8.22 8.91 17.92; C117 6.82 9.07 18.40; H118 7.89 6.85 17.55; H119 9.60 7.32 17.66; H120 8.60 7.20 19.13; H121 6.15 8.52 17.75; H122 6.53 10.12 18.40; H123 6.74 8.68 19.42; C124 10.77 11.83 17.19; N125 9.42 11.32 17.52; C126 8.56 12.48 17.87; H127 11.41 11.03 16.86; H128 11.22 12.34 18.05; H129 10.67 12.56 16.38; H130 7.53 12.18 18.01; H131 8.60 13.19 17.04; H132 8.93 12.97 18.77"}, "notes_on_the_binding": ["HSE06-D3(BJ)'s values are less sure, since the program warned of the surface alone and the bound molecule (dispersion reference change)."], "reactions": [{"sort": "exchange of its NMe₂ with the face's O–H", "equation": "O–H* + SiMe₂(NMe₂)₂ → O–SiMe₂(NMe₂)* + HNMe₂, with further changes of bonds", "reacting_bonds": {"where_the_path's_search_began": "at an OH bonded to one W, with that group's own hydrogen", "bonds_to_form": ["H98–N116", "Si106–O97"], "bonds_to_break": ["O97–H98"], "bonds_free_to_break_or_stay": ["Si106–N116"]}, "outcome": "Two saddles were found on the path. At the path's start a proton had already moved. Driven back in DFT, that met no clear barrier.", "doubts": ["Some of these results are doubtful; see the notes after them."], "values": [{"quantity": "energy of the highest saddle, from the reactants apart", "eV": {"r²SCAN+rVV10": -1.32, "HSE06-D3(BJ)": -1.42, "optB88-vdW": -1.44, "rev-vdW-DF2": -1.15}, "agreement": "The slab's 4 methods with dispersion agree on the sign, and span 0.29 eV, or 22% of r²SCAN+rVV10's value."}, {"quantity": "largest rise to a saddle on the path itself, between the two states that give it in r²SCAN+rVV10", "definition": "The energy of saddle 2 less that of intermediate 2. It's the path's largest rise from a minimum to a later saddle. It isn't that of the equation as written, since other bonds have changed too (in saddle 2, H101–N125 formed; in intermediate 2, H101–N125 formed).", "eV": {"r²SCAN+rVV10": 0.36, "HSE06-D3(BJ)": 0.31, "optB88-vdW": 0.29, "rev-vdW-DF2": 0.3}, "agreement": "The slab's 4 methods with dispersion span 0.07 eV, or 19% of r²SCAN+rVV10's value."}, {"quantity": "reaction energy with all the products on the surface, from the reactants apart", "eV": {"r²SCAN+rVV10": -2.17, "HSE06-D3(BJ)": -2.31, "optB88-vdW": -2.37, "rev-vdW-DF2": -2.01}, "agreement": "The slab's 4 methods with dispersion agree on the sign, and span 0.36 eV, or 17% of r²SCAN+rVV10's value."}, {"quantity": "reaction energy with the by-product in the gas, from the reactants apart", "eV": {"r²SCAN+rVV10": -1.66, "HSE06-D3(BJ)": -1.78, "optB88-vdW": -1.78, "rev-vdW-DF2": -1.57}, "agreement": "The slab's 4 methods with dispersion agree on the sign, and span 0.21 eV, or 13% of r²SCAN+rVV10's value."}, {"quantity": "desorption energy of the by-product, which includes the surface's relaxation afterwards, with no barrier searched for", "eV": {"r²SCAN+rVV10": 0.5, "HSE06-D3(BJ)": 0.53, "optB88-vdW": 0.6, "rev-vdW-DF2": 0.44}, "agreement": "The slab's 4 methods with dispersion agree on the sign, and span 0.16 eV, or 32% of r²SCAN+rVV10's value."}], "notes": ["Where two minima follow each other on the path, the saddle between them wasn't located. They can differ in conformation or in bonding.", "HSE06-D3(BJ)'s values are less sure, since the program warned of the surface before the step, the path's start, saddle 1, intermediate 2, saddle 2, the path's end and the surface after the step (dispersion reference change)."], "states": [{"state": "the path's start", "is": "a minimum", "energy_eV": -1.59, "lengths_Å": {"H98–N116": 1.05, "Si106–O97": 3.31, "O97–H98": 1.64, "Si106–N116": 1.86}, "bonded_neighbours_Å": {"O97": "W37 1.78", "H98": "N116 1.05", "Si106": "N125 1.71, N116 1.86, C111 1.85, C107 1.86", "N116": "H98 1.05, C115 1.49, C117 1.50, Si106 1.86"}, "bader_charges_e": {"O97": -1.06, "H98": 0.51, "Si106": 3.05, "N116": -1.38, "sum over the atoms from the gas": 0.41}, "gap_eV": {"r²SCAN+rVV10": 1.25, "HSE06-D3(BJ)": 2.14}, "dipole_e_Å": 1.44}, {"state": "saddle 1", "is": "a saddle", "energy_eV": -1.32, "lengths_Å": {"H98–N116": 1.07, "Si106–O97": 2.89, "O97–H98": 1.54, "Si106–N116": 1.85}, "angles_deg": {"O97–H98–N116": 147, "Si106–N116–H98": 100, "H98–O97–Si106": 52, "N116–Si106–O97": 59}, "imaginary_wavenumber_per_cm": 683, "bonded_neighbours_Å": {"O97": "W37 1.77", "H98": "N116 1.07", "Si106": "N125 1.80, N116 1.85, C111 1.84, C107 1.86", "N116": "H98 1.07, C115 1.48, C117 1.50, Si106 1.85"}, "bader_charges_e": {"O97": -1.05, "H98": 0.53, "Si106": 3.02, "N116": -1.42}, "gap_eV": {"r²SCAN+rVV10": 2.68, "HSE06-D3(BJ)": 3.67}, "dipole_e_Å": 2.02, "other_bonds_since_the_reactants": "H101–N125 formed, and O100–H101 parted"}, {"state": "intermediate 1", "is": "a minimum", "energy_eV": -1.84, "lengths_Å": {"H98–N116": 1.02, "Si106–O97": 1.77, "O97–H98": 2.16, "Si106–N116": 1.97}, "other_bonds_since_the_reactants": "H101–N125 formed, and O100–H101 parted"}, {"state": "intermediate 2", "is": "a minimum", "energy_eV": -1.87, "lengths_Å": {"H98–N116": 1.02, "Si106–O97": 1.71, "O97–H98": 2.33, "Si106–N116": 2.04}, "bonded_neighbours_Å": {"O97": "Si106 1.71, W37 1.91", "H98": "N116 1.02", "Si106": "O97 1.71, C111 1.85, C107 1.90, N125 2.01, N116 2.04", "N116": "H98 1.02, C117 1.48, C115 1.49, Si106 2.04"}, "bader_charges_e": {"O97": -1.38, "H98": 0.42, "Si106": 3.06, "N116": -1.21}, "gap_eV": {"r²SCAN+rVV10": 2.43, "HSE06-D3(BJ)": 3.42}, "dipole_e_Å": 1.4, "other_bonds_since_the_reactants": "H101–N125 formed, and O100–H101 parted"}, {"state": "saddle 2", "is": "a saddle", "energy_eV": -1.51, "lengths_Å": {"H98–N116": 1.01, "Si106–O97": 1.64, "O97–H98": 2.9, "Si106–N116": 3.02}, "angles_deg": {"O97–H98–N116": 95, "Si106–N116–H98": 95, "H98–O97–Si106": 87, "N116–Si106–O97": 79}, "imaginary_wavenumber_per_cm": 57, "bonded_neighbours_Å": {"O97": "Si106 1.64, W37 1.95", "H98": "N116 1.01", "Si106": "O97 1.64, C111 1.84, C107 1.86, N125 1.88", "N116": "H98 1.01, C117 1.46, C115 1.46"}, "bader_charges_e": {"O97": -1.43, "H98": 0.38, "Si106": 3.07, "N116": -1.05}, "gap_eV": {"r²SCAN+rVV10": 1.04, "HSE06-D3(BJ)": 1.95}, "dipole_e_Å": 1.36, "other_bonds_since_the_reactants": "H101–N125 formed, and O100–H101 parted"}, {"state": "the path's end", "is": "a minimum", "energy_eV": -2.17, "lengths_Å": {"H98–N116": 1.01, "Si106–O97": 1.62, "O97–H98": 4.84, "Si106–N116": 4.72}, "bonded_neighbours_Å": {"O97": "Si106 1.62, W37 1.91", "H98": "N116 1.01", "Si106": "O97 1.62, C107 1.84, C111 1.84, N125 1.87", "N116": "H98 1.01, C115 1.45, C117 1.45"}, "bader_charges_e": {"O97": -1.43, "H98": 0.38, "Si106": 3.08, "N116": -1.05}, "gap_eV": {"r²SCAN+rVV10": 0.7, "HSE06-D3(BJ)": 1.64}, "dipole_e_Å": 1.46, "other_bonds_since_the_reactants": "H101–N125 formed, and O100–H101 parted"}, {"state": "the surface after the step", "is": "a minimum", "lengths_Å": {"Si106–O97": 1.61}, "bonded_neighbours_Å": {"O97": "Si106 1.61, W37 1.91", "Si106": "O97 1.61, C111 1.84, C107 1.84, N125 1.86"}, "bader_charges_e": {"O97": -1.43, "Si106": 3.08}, "gap_eV": {"r²SCAN+rVV10": 2.68, "HSE06-D3(BJ)": 3.68}, "band_edges_from_the_vacuum_eV": {"r²SCAN+rVV10": {"highest_filled": -6.57, "lowest_empty": -3.89}, "HSE06-D3(BJ)": {"highest_filled": -7.33, "lowest_empty": -3.65}}, "dipole_e_Å": 1.55, "other_bonds_since_the_reactants": "H101–N125 formed, and O100–H101 parted"}, {"state": "the leaving gas", "is": "a molecule of C₂H₇N", "lengths_Å": {"H98–N116": 1.01}, "bonded_neighbours_Å": {"H98": "N116 1.01", "N116": "H98 1.01, C115 1.45, C117 1.45"}, "bader_charges_e": {"H98": 0.34, "N116": -1.03}, "homo_lumo_gap_eV": {"r²SCAN+rVV10": 5.15, "HSE06-D3(BJ)": 5.61}}], "vibrations_at_its_top": {"method": "r²SCAN+rVV10, harmonic, with imaginary wavenumbers written as negative", "moving_atoms": "C6H20N2O2Si", "zero_point_energy_less_the_reactants_eV": 0.07, "wavenumbers_per_cm": [3160, 3152, 3149, 3137, 3133, 3128, 3121, 3112, 3106, 3104, 3102, 3098, 3052, 3047, 3026, 3024, 3020, 3008, 2630, 1519, 1511, 1506, 1504, 1496, 1492, 1479, 1477, 1473, 1470, 1462, 1459, 1451, 1449, 1436, 1431, 1426, 1419, 1403, 1306, 1292, 1282, 1252, 1239, 1194, 1157, 1135, 1128, 1098, 1072, 1041, 1024, 920, 900, 898, 867, 842, 826, 811, 750, 734, 702, 681, 588, 474, 459, 390, 370, 340, 323, 304, 297, 291, 280, 263, 257, 250, 236, 233, 215, 211, 202, 193, 178, 168, 148, 127, 121, 112, 87, 66, 48, 36, -677]}, "positions_Å": {"saddle 1": "W37 6.77 1.95 14.34; O97 7.21 1.70 16.04; H98 7.12 0.49 16.98; H101 6.85 3.55 17.42; Si106 5.62 1.43 18.43; C107 5.19 0.94 20.17; H108 4.48 1.64 20.60; H109 4.70 -0.04 20.16; H110 6.05 0.88 20.83; C111 4.12 1.74 17.41; H112 3.43 0.89 17.53; H113 4.33 1.87 16.35; H114 3.62 2.64 17.76; C115 7.48 -0.71 18.70; N116 6.58 0.00 17.77; C117 5.67 -0.97 17.08; H118 8.08 -1.41 18.12; H119 8.14 -0.01 19.21; H120 6.89 -1.26 19.43; H121 6.27 -1.80 16.71; H122 5.19 -0.48 16.24; H123 4.91 -1.33 17.78; C124 8.09 2.67 18.90; N125 6.68 2.89 18.50; C126 6.06 3.93 19.36; H127 8.56 1.99 18.20; H128 8.16 2.29 19.93; H129 8.61 3.62 18.83; H130 5.03 4.11 19.05; H131 6.61 4.86 19.22; H132 6.09 3.65 20.42", "the surface after the step": "W37 6.82 1.92 14.31; O97 7.10 1.56 16.17; H101 7.16 3.53 17.70; Si106 6.32 1.35 17.57; C107 6.85 -0.18 18.45; H108 6.50 -0.21 19.48; H109 6.41 -1.04 17.93; H110 7.93 -0.32 18.43; C111 4.50 1.54 17.40; H112 4.14 0.72 16.78; H113 4.23 2.48 16.91; H114 3.97 1.48 18.36; C124 8.33 2.56 19.08; N125 7.00 2.82 18.48; C126 6.08 3.48 19.44; H127 8.95 2.03 18.36; H128 8.22 1.95 19.98; H129 8.80 3.51 19.32; H130 5.18 3.79 18.92; H131 6.57 4.35 19.87; H132 5.82 2.78 20.24"}, "notes_on_the_results": {"doubts": ["By intermediate 1, H101–N125 formed, and O100–H101 parted too. The energies include that.", "Another proposed path, which might be lower, came to nothing in DFT. The path has a hump, at which no saddle was found.", "At saddle 1 none of the step's own bonds is clearly forming or breaking: each is either well beyond a bond's length or little changed by the unstable mode, in which H101 moves most. So it's either a very loose saddle or that of another motion on the way, such as a group's turning. Values that rest on it are this path's, and a better path may lie lower.", "At saddle 2 none of the step's own bonds is clearly forming or breaking: each is either well beyond a bond's length or little changed by the unstable mode, in which H122 moves most. So it's either a very loose saddle or that of another motion on the way, such as a group's turning. Values that rest on it are this path's, and a better path may lie lower."]}}, {"sort": "scission of its Si–NMe₂ bond", "equation": "SiMe₂(NMe₂)₂ → SiMe₂(NMe₂)* + NMe₂*", "reacting_bonds": {"where_the_path's_search_began": "with the molecule's Si brought to an O atom bonded to one W, and its N to a W atom bonded to four O, across the bond between those", "bonds_to_form": ["Si106–O74", "N116–W29"], "bonds_to_break": ["Si106–N116"], "bonds_free_to_break_or_stay": ["O74–W29"]}, "outcome": "One saddle was found on the path.", "values": [{"quantity": "barrier, from the bound molecule to the highest saddle", "eV": {"r²SCAN+rVV10": 0.71, "HSE06-D3(BJ)": 0.67, "optB88-vdW": 0.73, "rev-vdW-DF2": 0.7, "ωB97M-V": 0.77}, "agreement": "The slab's 5 methods with dispersion span 0.10 eV, or 14% of r²SCAN+rVV10's value."}, {"quantity": "energy of the highest saddle, from the reactants apart", "eV": {"r²SCAN+rVV10": -0.57, "HSE06-D3(BJ)": -0.31, "optB88-vdW": -0.67, "rev-vdW-DF2": -0.38, "ωB97M-V": -0.52}, "agreement": "The slab's 5 methods with dispersion agree on the sign, and span 0.36 eV, or 63% of r²SCAN+rVV10's value."}, {"quantity": "reaction energy with all the products on the surface, from the reactants apart", "eV": {"r²SCAN+rVV10": -1.65, "HSE06-D3(BJ)": -1.28, "optB88-vdW": -1.72, "rev-vdW-DF2": -1.38, "ωB97M-V": -1.47}, "agreement": "The slab's 5 methods with dispersion agree on the sign, and span 0.44 eV, or 27% of r²SCAN+rVV10's value."}], "notes": ["HSE06-D3(BJ)'s values are less sure, since the program warned of the surface before the step, the path's start, the saddle and the path's end (dispersion reference change)."], "states": [{"state": "the saddle", "is": "a saddle", "energy_eV": -0.57, "lengths_Å": {"Si106–O74": 1.8, "N116–W29": 2.15, "Si106–N116": 2.13, "O74–W29": 1.84}, "angles_deg": {"N116–Si106–O74": 73, "W29–O74–Si106": 101, "Si106–N116–W29": 82, "O74–W29–N116": 71}, "imaginary_wavenumber_per_cm": 117, "bonded_neighbours_Å": {"W29": "O63 1.78, O74 1.84, O26 1.87, O18 1.89, N116 2.15, N125 2.47", "O74": "Si106 1.80, W29 1.84", "Si106": "O74 1.80, N125 1.80, N116 2.13, C111 1.89, C107 1.89", "N116": "C117 1.47, C115 1.48, Si106 2.13, W29 2.15"}, "bader_charges_e": {"W29": 3.04, "O74": -1.23, "Si106": 3.04, "N116": -1.29, "sum over the atoms from the gas": 0.41}, "gap_eV": {"r²SCAN+rVV10": 1.37, "HSE06-D3(BJ)": 2.19}, "dipole_e_Å": 1.02, "other_bonds_since_the_reactants": "W29–N125 formed"}, {"state": "the path's end", "is": "a minimum", "energy_eV": -1.65, "lengths_Å": {"Si106–O74": 1.65, "N116–W29": 1.98, "Si106–N116": 3.26, "O74–W29": 1.94}, "bonded_neighbours_Å": {"W29": "O63 1.82, O18 1.84, O74 1.94, O26 1.97, N116 1.98, N125 2.42", "O74": "Si106 1.65, W29 1.94", "Si106": "O74 1.65, N125 1.80, C107 1.84, C111 1.86", "N116": "C117 1.45, C115 1.46, W29 1.98"}, "bader_charges_e": {"W29": 3.01, "O74": -1.39, "Si106": 3.09, "N116": -1.14, "sum over the atoms from the gas": 0.74}, "gap_eV": {"r²SCAN+rVV10": 1.74, "HSE06-D3(BJ)": 2.53}, "dipole_e_Å": 1.48, "other_bonds_since_the_reactants": "W29–N125 formed"}]}], "rates": {"about": "Rates are by transition-state theory, from each named method's energies on r²SCAN+rVV10's structures, with a value for each temperature. The spread is the range of the methods' logarithms. rev-vdW-DF2 and optB88-vdW are close kin, so their agreement shows little. Gases are ideal, with their translation, rigid rotation, symmetry number and spin. Calculated vibrations are r²SCAN+rVV10's harmonic ones, of the whole molecule and of the surface's light atoms that it engages. A small imaginary one counts as real, and any under 50 cm⁻¹ is raised to that. Estimated vibrations come from a rule of ours, which turns a gas's rigid motions into soft vibrations and is fitted to calculated ones, so their prefactors are only typical ones. On 919 calculated states, most of them outside that fit, it misses the free energy's thermal part by 12% on average (about 13-fold in a rate at 280 °C), and by far more with bulky ligands, so it's shifted to match a like calculated state where there is one. Every site is taken to cover 0.2 nm², to match the calculated one, to ignore its neighbours and to trap each molecule that strikes it while it's empty. Desorption follows from that by detailed balance. “At once” marks a constant over kT/h, about 10¹³ s⁻¹, where this theory fails and no spread is given. A reaction's rate is how fast an unreacted site is converted for good, if that were its only reaction. A product can fall back until its by-product leaves, or until a further step uses it up, which is assumed to take a second. Only the time that a site spends unreacted is counted, so a rate can exceed that step's. The rate includes the wait for a molecule, so it can't exceed the collisions, and methods that all reach that limit may still differ on the barrier. Tunnelling, other conformers and a weakly bound molecule's free gliding are left out, so the spread isn't the whole error. These are single steps on an ideal face, and not rates of growth.", "celsius": [150, 250, 350, 450], "gas_pressure_Pa": 10, "log10_collisions_with_a_site_per_second": [4.3, 4.3, 4.2, 4.2], "the_whole_molecule": {"vibrations": "calculated", "entropy_of_adsorption_J_per_mol_K_at_250_C_and_1_bar": -251, "desorption": {"log10_prefactor_per_second_at_250_C": 21.2, "arrhenius_activation_energy_eV_at_250_C": {"r²SCAN+rVV10": 1.1, "rev-vdW-DF2": 0.91, "optB88-vdW": 1.22, "ωB97M-V": 1.11}, "log10_rate_constant_per_second": {"r²SCAN+rVV10": [8.1, 10.6, 12.3, "at once"], "rev-vdW-DF2": [10.4, 12.5, "at once", "at once"], "optB88-vdW": [6.6, 9.4, 11.3, 12.6], "HSE06-D3(BJ)": [11.5, "at once", "at once", "at once"], "ωB97M-V": [7.9, 10.5, 12.2, "at once"], "spread": [4.9, null, null, null]}}, "log10_share_of_sites_taken_if_it_did_not_react": {"r²SCAN+rVV10": [-3.7, -6.3, -8.0, -9.3], "rev-vdW-DF2": [-6.0, -8.2, -9.6, -10.6], "optB88-vdW": [-2.3, -5.1, -7.1, -8.4], "HSE06-D3(BJ)": [-7.2, -9.1, -10.4, -11.3], "ωB97M-V": [-3.6, -6.2, -7.9, -9.2], "spread": [4.9, 4.0, 3.3, 2.9]}}, "reactions": [{"equation": "O–H* + SiMe₂(NMe₂)₂ → O–SiMe₂(NMe₂)* + HNMe₂, with further changes of bonds", "vibrations": "calculated", "over_its_transition_state_from_the_bound_molecule": {"log10_rate_constant_per_second": {"r²SCAN+rVV10": ["at once", "at once", "at once", "at once"], "rev-vdW-DF2": ["at once", "at once", "at once", "at once"], "optB88-vdW": ["at once", "at once", "at once", "at once"], "HSE06-D3(BJ)": ["at once", "at once", "at once", "at once"]}}, "log10_reverse_rate_constant_per_second": {"r²SCAN+rVV10": [1.7, 3.4, 4.6, 5.4], "rev-vdW-DF2": [1.7, 3.4, 4.5, 5.4], "optB88-vdW": [0.8, 2.6, 3.9, 4.9], "HSE06-D3(BJ)": [1.3, 3.1, 4.3, 5.2], "spread": [0.9, 0.8, 0.7, 0.5]}, "desorption_of_its_by_product": {"log10_prefactor_per_second_at_250_C": 16.2, "arrhenius_activation_energy_eV_at_250_C": {"r²SCAN+rVV10": 0.39, "rev-vdW-DF2": 0.33, "optB88-vdW": 0.48, "HSE06-D3(BJ)": 0.42}, "log10_rate_constant_per_second": {"r²SCAN+rVV10": [11.5, 12.4, 13.0, "at once"], "rev-vdW-DF2": [12.2, 13.0, "at once", "at once"], "optB88-vdW": [10.4, 11.5, 12.2, 12.7], "HSE06-D3(BJ)": [11.2, 12.1, 12.8, "at once"], "spread": [1.8, 1.5, null, null]}}, "log10_chance_that_a_colliding_molecule_reacts_before_it_leaves": {"r²SCAN+rVV10": [0.0, 0.0, 0.0, 0.0], "rev-vdW-DF2": [0.0, 0.0, 0.0, -0.4], "optB88-vdW": [0.0, 0.0, 0.0, 0.0], "HSE06-D3(BJ)": [0.0, 0.0, 0.0, 0.0], "spread": [0.0, 0.0, 0.0, 0.4]}, "log10_rate_per_site_per_second_if_it_were_the_only_reaction": {"r²SCAN+rVV10": [4.3, 4.3, 4.2, 4.2], "rev-vdW-DF2": [4.3, 4.3, 4.2, 3.8], "optB88-vdW": [4.3, 4.3, 4.2, 4.2], "HSE06-D3(BJ)": [4.3, 4.3, 4.2, 4.2], "spread": [0.0, 0.0, 0.0, 0.4]}}, {"equation": "SiMe₂(NMe₂)₂ → SiMe₂(NMe₂)* + NMe₂*", "note": "By r²SCAN+rVV10 at 250 °C its product mostly falls back, so its rate rests on the assumed further step, and would be higher if that is quicker.", "vibrations": "calculated and estimated", "over_its_transition_state_from_the_bound_molecule": {"log10_prefactor_per_second_at_250_C": 13.5, "log10_rate_constant_per_second": {"r²SCAN+rVV10": [5.5, 7.0, 8.1, 8.8], "rev-vdW-DF2": [5.6, 7.1, 8.1, 8.9], "optB88-vdW": [5.3, 6.8, 7.9, 8.7], "HSE06-D3(BJ)": [5.9, 7.4, 8.4, 9.1], "ωB97M-V": [4.8, 6.5, 7.6, 8.4], "spread": [1.1, 0.9, 0.8, 0.7]}}, "log10_rate_per_site_per_second_if_it_were_the_only_reaction": {"r²SCAN+rVV10": [1.6, -1.5, -3.9, -5.7], "rev-vdW-DF2": [-1.2, -4.1, -6.1, -7.6], "optB88-vdW": [2.7, -0.8, -3.3, -5.2], "HSE06-D3(BJ)": [-2.4, -5.1, -6.9, -8.3], "ωB97M-V": [0.0, -3.2, -5.3, -6.9], "spread": [5.1, 4.3, 3.6, 3.1]}}]}, "notes_on_the_results": {"doubts": ["D3's coefficients for W switch near these structures, by a step of about 0.13 eV for each such atom, so HSE06-D3(BJ)'s values are less sure."]}, "run_times": ["placing of the adsorbate's starts, by geometry alone: 6 s on 4 vCPUs (AMD EPYC).", "relaxations with a learned potential, and not DFT, 2 runs (132 atoms): 2 to 57 s each on one shared H100.", "anneals by molecular dynamics, and relaxations with a learned potential, and not DFT, 3 runs (122 to 132 atoms): 22 to 50 s each on one shared H100.", "search for poses with the learned potential PET-MAD-S 1.6.0 and D3 (132 atoms): 1,929 s on 16 vCPUs (AMD EPYC).", "r²SCAN+rVV10 relaxation, with the learned potential PET-MAD choosing the steps, 13 runs (105 to 132 atoms): 43 to 530 s each on 16 vCPUs (AMD EPYC, Intel Xeon).", "r²SCAN+rVV10 single point, with a search for lower electronic states, 16 runs (105 to 132 atoms): 87 to 473 s each on 16 vCPUs (AMD EPYC, Intel Xeon).", "r²SCAN+rVV10 relaxation of a molecule in the DFT code, with the learned potential PET-MAD choosing the steps, 2 runs (10 to 27 atoms): 33 to 36 s each on 8 vCPUs (AMD EPYC, Intel Xeon).", "r²SCAN+rVV10 single point of a molecule in the DFT code, with a search for lower electronic states, 2 runs (10 to 27 atoms): 25 to 49 s each on 8 vCPUs (AMD EPYC).", "search for the step's paths with the learned potential PET-MAD and D3(BJ), 2 runs (132 atoms): 3,737 to 4,101 s each on 16 vCPUs (AMD EPYC).", "first guesses at the step's saddles with the learned potential PET-MAD and D3(BJ), 2 runs (132 atoms): 387 to 453 s each on 16 vCPUs (AMD EPYC).", "searches for saddles and their ends with a learned potential, and not DFT, 6 runs (132 atoms): 28 to 238 s each on one shared H100.", "turning groups about their bonds, with no energies, 2 runs: 2 s each on 4 vCPUs (Intel Xeon).", "checks of the proposed structures with the learned potential PET-MAD and D3(BJ), 2 runs (132 atoms): 287 to 535 s each on 8 vCPUs (AMD EPYC).", "r²SCAN+rVV10 search for saddles and their ends in the DFT code, with the learned potential PET-MAD choosing the steps, 4 runs (132 atoms): 611 to 8,575 s each on 16 vCPUs (AMD EPYC).", "rev-vdW-DF2 single point of a molecule in the DFT code, with a search for lower electronic states, 2 runs (10 to 27 atoms): 28 s each on 8 vCPUs (AMD EPYC).", "optB88-vdW single point of a molecule in the DFT code, with a search for lower electronic states, 2 runs (10 to 27 atoms): 28 to 35 s each on 8 vCPUs (AMD EPYC).", "HSE06-D3(BJ) single point of a molecule in the DFT code, with a search for lower electronic states (27 atoms): 12 s on one H200.", "HSE06-D3(BJ) single point of a molecule in the DFT code, with a search for lower electronic states (10 atoms): 33 s on 8 vCPUs (AMD EPYC).", "rev-vdW-DF2 single point, with a search for lower electronic states, 2 runs (105 to 132 atoms): 56 to 73 s each on 16 vCPUs (AMD EPYC).", "optB88-vdW single point, with a search for lower electronic states, 2 runs (105 to 132 atoms): 71 to 75 s each on 16 vCPUs (AMD EPYC).", "HSE06-D3(BJ) single point, with a search for lower electronic states (105 atoms): 19 s on one H200.", "rev-vdW-DF2 single points on 6 structures in the DFT code, with a search for lower electronic states (132 atoms): 456 s on 16 vCPUs (AMD EPYC).", "optB88-vdW single points on 6 structures in the DFT code, with a search for lower electronic states (132 atoms): 447 s on 16 vCPUs (AMD EPYC).", "HSE06-D3(BJ) single points on 6 structures in the DFT code, with a search for lower electronic states (132 atoms): 110 s on one H100.", "ωB97M-V single point of a molecule in the DFT code, with a search for lower electronic states (27 atoms): 14 s on one H200.", "ωB97M-V single point, with a search for lower electronic states, 2 runs (105 to 132 atoms): 50 to 59 s each on one H200.", "rev-vdW-DF2 single points on 3 structures in the DFT code, with a search for lower electronic states (132 atoms): 204 s on 16 vCPUs (AMD EPYC).", "optB88-vdW single points on 3 structures in the DFT code, with a search for lower electronic states (132 atoms): 191 s on 16 vCPUs (AMD EPYC).", "HSE06-D3(BJ) single points on 3 structures in the DFT code, with a search for lower electronic states (132 atoms): 68 s on one H200.", "ωB97M-V single points on 3 structures in the DFT code, with a search for lower electronic states (132 atoms): 167 s on one H200.", "r²SCAN+rVV10 force constants by finite differences in the DFT code, 12 runs (105 to 132 atoms): 124 to 1,612 s each on 16 vCPUs (AMD EPYC, Intel Xeon).", "r²SCAN+rVV10 force constants by finite differences in the DFT code, 2 runs (10 to 27 atoms): 331 to 1,889 s each on 8 vCPUs (AMD EPYC).", "HSE06-D3(BJ) single point, with a search for lower electronic states (132 atoms): 20 s on one H100."]}